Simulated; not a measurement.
{"formula": "PdSnSe3", "space_group": "C2/m", "property": "lattice thermal conductivity", "of": {"temperature_K": 300}, "method": {"name": "the phonons' Boltzmann equation with three-phonon, four-phonon and isotope scattering, and wave-like tunnelling between branches, on forces from r²SCAN+rVV10", "program": "The DFT code, phono3py 4.13 and FourPhonon 1.3, with our own scripts for the force constants", "known_error": "In our test of r²SCAN+rVV10 near 300 K on 14 crystals of layers or chains, and none of molecules, it was typically a factor of 1.4 from the measured value, and mostly too high."}, "notes": ["The crystal is taken as perfectly ordered, and any mixing of its elements on one kind of site, as in a solid solution, would usually lower the conductivity, and greatly if their masses differ widely.", "The conductivity is a mean over directions, for the perfect lattice as it is at 0 K, whether or not that survives to this temperature.", "The force constants were fitted to the forces in 142 randomly displaced supercells, with Born charges found by perturbation theory with r²SCAN.", "Across weak bonds the value is the least sure: in three layered crystals, other random supercells moved it by 11 to 24%, and the ratio of the best direction to the worst by up to 37%.", "The strongest bonds set the cubic forces' share, which says little of a loosely held atom.", "The carriers' medians are weighted by the heat that each mode carries, and that of the free path needn't be the product of the other two. These medians follow whichever modes still carry the heat, so more scattering can raise them.", "The carriers' speed along a direction is only its part that way, and the figures that name no direction are of the mean.", "Branches are counted from the lowest at each wavevector.", "The phonons' mesh has 1,190 wavevectors, and a listed mode's share of the heat is that of all its equivalent wavevectors together. The modes nearest Γ also stand for the longer waves that the mesh misses, so their shares, and those of the lowest frequencies, depend on the mesh. The four-phonon rates are sampled at random, so the lifetime and share of a mode that is scattered mostly that way can be far off.", "Tunnelling between branches is in the conductivity, and is left out of the shares of the heat and of the medians.", "The grains' walls are taken to scatter every phonon. The values by axis within one grain include tunnelling.", "An element's sites are numbered in the order in which the structure lists them.", "Wavevectors q are in the reciprocal axes of the conventional cell.", "The values leave out spin–orbit coupling."], "caution": "The crystal's structure or ground state is in some doubt; see the notes after the results.", "values": {"conductivity_W_per_m_K": 5.3, "conductivity_by_axis_W_per_m_K": {"a": 1.1, "b": 14, "c": 0.84}, "isotopically_pure_conductivity_W_per_m_K": 5.6, "conductivity_in_100_nm_grains_W_per_m_K": 3.9, "conductivity_by_axis_within_one_100_nm_grain_W_per_m_K": {"a": 0.72, "b": 10, "c": 0.59}, "frequency_below_which_heat_is_carried_in_100_nm_grains_cm-1": {"50%": 58, "90%": 104}, "percent_of_heat_by_the_lowest_three_branches_in_100_nm_grains": 32, "lattice_thermal_diffusivity_mm2_per_s": 3.6, "isochoric_heat_capacity_MJ_per_m3_K": 1.49, "heat_carriers": {"median_free_path_nm": 32, "median_speed_km_per_s": 1.9, "median_lifetime_ps": 14, "percent_of_heat_capacity_that_carries_half_the_heat": 4.5}, "heat_carriers_along_the_best_direction": {"median_speed_km_per_s": 2.0, "median_lifetime_ps": 13, "percent_of_heat_capacity_that_carries_half_the_heat": 4.0}, "heat_carriers_along_the_worst_direction": {"median_speed_km_per_s": 0.73, "median_lifetime_ps": 26, "percent_of_heat_capacity_that_carries_half_the_heat": 0.47}, "frequency_below_which_heat_is_carried_cm-1": {"50%": 51, "90%": 99}, "percent_of_heat_by_frequency_cm-1": {"0 to 20": 9, "20 to 40": 25, "40 to 60": 24, "60 to 80": 18, "80 to 100": 14, "100 to 120": 7, "over 120": 3}, "percent_of_heat_by_branch": {"1": 11, "2": 15, "3": 13, "4": 4, "5": 5, "6": 7, "7 to 30": 44}, "modes_that_carry_the_most_heat": [{"branch": 3, "at": "q = (1/5, 1/17, 0)", "equivalent_wavevectors": 4, "frequency_cm-1": 24, "speed_km_per_s": 4.1, "lifetime_ps": 44, "percent_of_heat": 1.4}, {"branch": 3, "at": "q = (1/5, 1/17, −1/7)", "equivalent_wavevectors": 4, "frequency_cm-1": 25, "speed_km_per_s": 3.9, "lifetime_ps": 36, "percent_of_heat": 1.0}, {"branch": 3, "at": "q = (0, 1/17, 0)", "equivalent_wavevectors": 2, "frequency_cm-1": 23, "speed_km_per_s": 4.2, "lifetime_ps": 38, "percent_of_heat": 0.8}, {"branch": 3, "at": "q = (0, 1/17, 1/7)", "equivalent_wavevectors": 4, "frequency_cm-1": 26, "speed_km_per_s": 3.7, "lifetime_ps": 29, "percent_of_heat": 0.8}, {"branch": 3, "at": "q = (2/5, 1/17, −1/7)", "equivalent_wavevectors": 4, "frequency_cm-1": 27, "speed_km_per_s": 3.4, "lifetime_ps": 36, "percent_of_heat": 0.6}, {"branch": 3, "at": "q = (2/5, 1/17, 0)", "equivalent_wavevectors": 4, "frequency_cm-1": 26, "speed_km_per_s": 3.3, "lifetime_ps": 38, "percent_of_heat": 0.6}, {"branch": 2, "at": "q = (0, 1/17, 0)", "equivalent_wavevectors": 2, "frequency_cm-1": 10, "speed_km_per_s": 2.0, "lifetime_ps": 120, "percent_of_heat": 0.6}, {"branch": 1, "at": "q = (0, 1/17, 0)", "equivalent_wavevectors": 2, "frequency_cm-1": 6, "speed_km_per_s": 1.3, "lifetime_ps": 250, "percent_of_heat": 0.5}], "heat_capacity_weighted_anharmonic_linewidth_percent_of_frequency": 0.98, "cubic_forces_at_classical_thermal_displacements_percent_of_harmonic": 18, "four_phonon_percent_of_heat_carrying_phonons_scattering": 17, "tunnelling_percent_of_conductivity": 1}, "structure": {"cell": {"a": 15.346, "b": 3.754, "c": 9.606, "beta": 107.01}, "sites": [["Pd", "4i", 0.1212, 0, 0.4732], ["Sn", "4i", 0.4132, 0, 0.1876], ["Se", "4i", 0.1328, 0, 0.9952], ["Se", "4i", 0.3135, 0, 0.3605], ["Se", "4i", 0.4131, 0, 0.701]], "relaxed_in": "r²SCAN+rVV10", "starting_structure": "a calculated one from the Alexandria database"}, "ground_state": {"method": "r²SCAN+rVV10", "program": "dft", "energy_above_hull_meV_per_atom": 46, "magnetic_order": "none"}, "notes_on_the_results": {"notes": ["The conductivity would be 34% higher without four-phonon scattering, and 16% lower in the relaxation-time approximation.", "Our own correction for the longest sound waves, which phono3py's mesh samples poorly, gives 4% of the conductivity.", "By the fitted force constants, the lowest optical mode at Γ is 30 cm⁻¹, moving the atoms mostly along a, with 55% of its kinetic energy on Se (33% on Se3 and 21% on Se2) and 43% on Sn; and the lowest mode of the waves that double the cell, at q = (0, 0, 1/2), is 16 cm⁻¹, moving the atoms mostly along a, with 64% of its kinetic energy on Se (32% on Se1 and 17% on Se3) and 34% on Sn. Under 40 cm⁻¹ the fit can be off by tens of cm⁻¹, and can hide a weak instability. A mode can be low because its atoms are heavy, so these shares needn't show which atom is held most loosely.", "A separate calculation of its harmonic spectrum, by frozen waves, found no imaginary mode at its own wavevectors.", "The remaining notes are on the crystal's structure and ground state.", "At its size, the gap in r²SCAN+rVV10 is typically 20 to 40% too narrow, by our tests, and can be under half the real one."]}, "run_times": {"this_property": ["Drawing of randomly displaced supercells: 1 s on 4 vCPUs (AMD EPYC).", "r²SCAN+rVV10 single point, 146 runs: from 9 s (30 atoms, 2×2×2 k-mesh) to 43 s (50 atoms, 18 k-points) on 16 vCPUs (AMD EPYC), summing to 42 min.", "r²SCAN DFPT permittivity and Born charges with their ground state (10 atoms, 96 k-points, further k-points of its own for the field's response): 87 s on 16 vCPUs (AMD EPYC).", "phono3py and FourPhonon, phonon Boltzmann transport with three-phonon scattering and randomly sampled four-phonon processes, after a fit of force constants to given forces (10 atoms, 1,190 three-phonon q-points): 9.6 min on 16 vCPUs (Intel Xeon).", "Together these used 14 vCPU-hours."]}}